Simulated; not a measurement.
{"formula": "Al10Ge2O19", "space_group": "Cmc2_1", "property": "Bader charges", "method": {"name": "r²SCAN, with Bader's analysis of the density", "program": "our DFT code", "known_error": "In our tests on over 100 crystals, our DFT code's and VASP's mean charges of an element differed by 0.01 e in the median, and by about 0.3 e at most, in perchlorates, where our DFT code's match a calculation with all the electrons."}, "notes": ["Sites are numbered by element in the order of the structure's list, and are given only where an element's atoms differ by 0.05 e or more.", "A Bader charge is not an oxidation state: in a salt it's usually smaller, and in an alloy it also counts how the atoms share the space.", "Our own script averages the atoms' charges, and gives any maximum of the density on a bond between two like atoms of a non-metal or metalloid to those atoms.", "The remaining notes are on the crystal's structure and ground state.", "The gap in r²SCAN is typically 20 to 30% too narrow, by our tests."], "structure": {"cell": {"a": 5.866, "b": 30.504, "c": 7.754}, "sites": [["Al", "4a", 0, 0.0236, 0], ["Al", "4a", 0, 0.0986, 0.3449], ["Al", "4a", 0, 0.2767, 0.0299], ["Al", "4a", 0, 0.3557, 0.3635], ["Al", "4a", 0, 0.4016, 0.8438], ["Al", "4a", 0, 0.4716, 0.5138], ["Al", "8b", 0.2431, 0.4411, 0.1712], ["Al", "8b", 0.2472, 0.3147, 0.6992], ["Ge", "4a", 0, 0.118, 0.9658], ["Ge", "4a", 0, 0.2552, 0.3871], ["O", "4a", 0, 0.0257, 0.6053], ["O", "4a", 0, 0.0758, 0.1267], ["O", "4a", 0, 0.0982, 0.7579], ["O", "4a", 0, 0.1535, 0.2719], ["O", "4a", 0, 0.2254, 0.139], ["O", "4a", 0, 0.282, 0.5899], ["O", "4a", 0, 0.3033, 0.2409], ["O", "4a", 0, 0.3428, 0.8011], ["O", "4a", 0, 0.4022, 0.2446], ["O", "4a", 0, 0.4275, 0.6506], ["O", "4a", 0, 0.4753, 0.0988], ["O", "8b", 0.2447, 0.1524, 0.9885], ["O", "8b", 0.2468, 0.0893, 0.4586], ["O", "8b", 0.2463, 0.2764, 0.8996], ["O", "8b", 0.249, 0.468, 0.3876]], "relaxed_in": "r²SCAN", "starting_structure": "a calculated one from the Materials Project"}, "values": {"mean_charges_e": {"Al": 2.58, "Ge": 2.5, "O": -1.62}, "charges_of_unlike_sites_e": {"O1": -1.71, "O2": -1.52, "O3": -1.44, "O4": -1.7, "O5": -1.63, "O6": -1.5, "O7": -1.54, "O8": -1.7, "O9": -1.7, "O10": -1.69, "O11": -1.71, "O12": -1.53, "O13": -1.72, "O14": -1.53, "O15": -1.72}, "mean_basin_volumes_Å3": {"Al": 3.4, "Ge": 7.3, "O": 15.2}}, "ground_state": {"method": "r²SCAN", "program": "our DFT code", "energy_above_hull_meV_per_atom": 67, "magnetic_order": "none"}, "notes_on_the_results": {"notes": ["The basins leave out 2% of the cell, where the density is under 0.001 electrons per bohr³."]}, "run_times": {"this_property": ["Our DFT code, r²SCAN single point with Bader charges (62 atoms, 60 k-points): 48 s on 16 vCPUs (AMD EPYC)."]}}